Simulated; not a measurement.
{"formula": "ZnZrO3", "space_group": "R-3c", "property": "dielectric response", "method": {"name": "r²SCAN perturbation theory, at 0 K", "program": "dft", "known_error": "In our tests against measurements, in r²SCAN, electronic permittivities under 5, in transition metals' compounds, were typically 10% off (4 crystals)."}, "notes": ["The indices and the reflectance, at normal incidence, hold well below the gap and above the vibrations, and the polarisability is by Clausius and Mossotti's relation. A single permittivity is a mean over directions, and the single index and the reflectance follow from the mean electronic permittivity. The principal indices are listed lowest first, and the birefringence is their spread.", "Tensors have x along a and y in the plane of a and b, and a Born tensor is that of the atom at its site's listed position, with a row for each direction of the field.", "The listed frequencies are harmonic, at Γ and transverse, with each degenerate set given once, and a negative one is imaginary. Stability away from Γ wasn't calculated.", "The remaining notes are on the crystal's structure and ground state.", "The gap in r²SCAN is typically 20 to 30% too narrow, by our tests."], "values": {"static_permittivity": null, "electronic_permittivity": 4.57, "ionic_permittivity": null, "refractive_index": 2.14, "principal_refractive_indices": [2.108, 2.154, 2.154], "birefringence": 0.045, "reflectance_below_the_gap": 0.132, "electronic_polarisability_Å3_per_formula_unit": 7.8, "static_permittivity_tensor": null, "electronic_permittivity_tensor": [[4.64, 0, 0], [0, 4.64, 0], [0, 0, 4.45]], "born_charges_e": [{"site": "Zn", "mean": 2.18, "tensor": [[2.37, 0, 0], [0, 2.37, 0], [0, 0, 1.79]]}, {"site": "Zr", "mean": 5.83, "tensor": [[5.79, -0.3, 0], [0.3, 5.79, 0], [0, 0, 5.91]]}, {"site": "O", "mean": -2.67, "tensor": [[-2.31, 0, 0], [0, -3.13, -1.24], [0, -1.27, -2.57]]}], "infrared_active_frequencies_cm-1": [-41, 132, 166, 175, 285, 399, 428, 536], "permittivity_that_each_adds": null, "other_optical_frequencies_cm-1": [27, 158, 263, 283, 357, 515, 546, 548, 551, 730], "highest_polar_longitudinal_frequency_cm-1": 703}, "structure": {"cell": {"a": 5.346, "c": 14.573}, "sites": [["Zn", "6a", 0, 0, 0.25], ["Zr", "6b", 0, 0, 0], ["O", "18e", 0.3575, 0, 0.25]], "relaxed_in": "r²SCAN", "starting_structure": "a guess, made by putting other elements into a known structure and scaling its cell"}, "ground_state": {"method": "r²SCAN", "program": "dft", "energy_above_hull_meV_per_atom": 98, "magnetic_order": "none"}, "notes_on_the_results": {"notes": ["The static permittivity is too unsure to count as a result. A vibration at Γ is imaginary, at 41i cm⁻¹, so in r²SCAN the crystal would distort, unless zero-point motion or heat holds it. The ions' response holds only at a minimum. Moving the atoms along the vibration at 41i cm⁻¹ would lower the space group to R3c. From the electrons and the real vibrations alone, the static permittivity would be 27.4 in the plane of a and b and 28.2 along c, with a mean of 27.7.", "The lowest optical vibration's kinetic energy is 58% Zn and 36% O, and the highest one's 100% O.", "The structure's symmetry forbids piezoelectricity."]}, "run_times": {"this_property": ["r²SCAN DFPT Γ-point phonons, permittivity and Born charges with their ground state (10 atoms, 108 k-points, further k-points of its own for the field's response): 16 s on 16 vCPUs (AMD EPYC)."]}}